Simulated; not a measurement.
{"formula": "PbTmInCl6", "space_group": "P-31c", "property": "band gap", "method": {"name": "HSE06, without phonons or spin–orbit coupling, but for the values that name the coupling", "program": "Our DFT code (and our DFT code for the ground state's spin–orbit coupling)", "known_error": "In our tests on ten halides of Tl or Pb, HSE06 without spin–orbit coupling missed the measured gap by 0.3 eV on average, either way."}, "notes": ["Real 4f levels can lie within the gap, and absorb light below it.", "In our tests on five halides of Tl or Pb, HSE06's gap with the coupling was 0.4 to 1.0 eV narrower than the measured one.", "The remaining notes are on the crystal's structure and ground state.", "Tm is calculated as trivalent, with its 4f electrons held in the core, so their moment and levels are left out. Its PAW file is pslibrary's, regenerated with an added f projector that was set by agreement with VASP.", "Tm's empty 4f level may really lie below the conduction band, and narrow the gap."], "structure": {"cell": {"a": 7.234, "c": 12.539}, "sites": [["Pb", "2c", "1/3", "2/3", 0.25], ["Tm", "2d", "2/3", "1/3", 0.25], ["In", "2b", 0, 0, 0], ["Cl", "12i", 0.03, 0.3841, 0.6304]], "relaxed_in": "r²SCAN+rVV10", "starting_structure": "a calculated one from the Alexandria database"}, "values": {"band_gap_eV": 4.3, "gap_type": "direct", "valence_top_at": "Γ", "conduction_bottom_at": "Γ", "least_direct_gap_eV": 4.3, "band_gap_with_spin_orbit_eV": 3.61, "least_direct_gap_with_spin_orbit_eV": 3.67}, "ground_state": {"method": "r²SCAN+rVV10", "program": "Our DFT code, and our DFT code for spin–orbit coupling", "energy_above_hull_meV_per_atom": 48, "band_gap_eV": 3.72, "band_gap_with_spin_orbit_eV": 3.03, "magnetic_order_without_4f_moments": "none"}, "notes_on_the_results": {"notes": ["The gap with spin–orbit coupling is HSE06's, less the 0.69 eV that the coupling takes from the gap in r²SCAN+rVV10 on this structure. That is only an estimate. The least direct gap with it is estimated in the same way. HSE06 itself wasn't run with the coupling, which the build that ran it can't add with 4f electrons in the core.", "The remaining notes are on the crystal's structure and ground state.", "The earlier builds can't add it with PAW files that hold 4f electrons in the core. The two runs' gaps are 3.03 eV with the coupling and 3.72 eV without it, and the gap that is given adds that change to the ground state's own."]}, "run_times": {"this_property": ["Our DFT code, HSE06 single point with band energies (18 atoms, 12 k-points, bands at 5 k-points): 4.6 min on 16 vCPUs (Intel Xeon)."]}}